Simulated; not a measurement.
{"formula": "C16H16N4O6S2", "space_group": "P-1", "property": "refractive index and optical absorption", "method": {"name": "r²SCAN+rVV10 by independent particles, moved to HSE06's gap, without excitons, local fields, phonons or spin–orbit coupling", "program": "dft", "known_error": "In our tests on three crystals of molecules or rare-gas atoms the refractive index was 6 to 9% too high, partly because their relaxed cells are denser than the measured ones."}, "notes": ["Local fields, which are strong in a molecule or a molecular ion, would lower the index most along its bonds, and can halve the birefringence, though they hardly changed a carbonate's.", "The onsets rest on HSE06's gap, which is too narrow in such crystals, and leave out excitons, which lower a real edge and so take back much of that error, or reverse it. In our two tests, that gap lay 0.3 and 0.4 eV above the measured edge of absorption.", "Coordinates of k are in the reciprocal axes of the conventional cell.", "The remaining notes are on the crystal's structure and ground state.", "In a crystal of molecules, the gap in r²SCAN+rVV10 was typically 35 to 45% narrower than by G₀W₀ in our tests."], "caution": "Some of these results are doubtful; see the notes after them.", "values": {"refractive_index_at_long_wavelengths": 1.78, "electronic_permittivity": 3.19, "refractive_index_at_589_nm": 1.84, "refractive_index_at_589_nm_by_polarisation": {"at 48° from b": 1.68, "at 42° from b": 1.9, "at 30° from a": 1.93}, "birefringence_at_long_wavelengths": 0.212, "birefringence_at_589_nm": 0.252, "abbe_number": 19, "onset_of_direct_absorption_at_1_per_μm_eV": 3.91, "onset_above_band_gap_eV": 0.16, "onset_of_direct_absorption_at_10_per_μm_eV": 3.93, "direct_absorption_at_589_nm_per_μm": 0, "efficiency_of_an_ideal_solar_cell_0.5_μm_thick_by_direct_absorption_percent": 0.1}, "structure": {"cell": {"a": 6.59, "b": 6.541, "c": 10.116, "alpha": 96.3, "beta": 102.64, "gamma": 95.17}, "sites": [["C", "2i", 0.0224, 0.2998, 0.1198], ["C", "2i", 0.0529, 0.5344, 0.9501], ["C", "2i", 0.1895, 0.2063, 0.0916], ["C", "2i", 0.2258, 0.4355, 0.9251], ["C", "2i", 0.2916, 0.2752, 0.9936], ["C", "2i", 0.3964, 0.6976, 0.3109], ["C", "2i", 0.4008, 0.2191, 0.6382], ["C", "2i", 0.4567, 0.7344, 0.5361], ["H", "2i", 0.1647, 0.5959, 0.4159], ["H", "2i", 0.2432, 0.0801, 0.1456], ["H", "2i", 0.2293, 0.1375, 0.428], ["H", "2i", 0.3077, 0.4897, 0.8517], ["H", "2i", 0.3063, 0.6566, 0.2074], ["H", "2i", 0.2792, 0.1713, 0.6881], ["H", "2i", 0.4238, 0.2003, 0.9741], ["H", "2i", 0.4346, 0.7344, 0.6388], ["O", "2i", 0.0208, 0.0484, 0.3022], ["O", "2i", 0.0611, 0.601, 0.6436], ["O", "2i", 0.3142, 0.8485, 0.8093], ["N", "2i", 0.3114, 0.6703, 0.4215], ["N", "2i", 0.3682, 0.1974, 0.4985], ["S", "2i", 0.0935, 0.7822, 0.7489]], "relaxed_in": "r²SCAN+rVV10", "starting_structure": "a measured one from the Crystallography Open Database"}, "ground_state": {"method": "r²SCAN+rVV10", "program": "dft", "energy_above_hull_meV_per_atom": 206, "magnetic_order": "none"}, "notes_on_the_results": {"notes": ["Every transition is moved up by 0.69 eV, which makes the least direct gap 3.91 eV, as in HSE06. The band gap in HSE06 is 3.75 eV, and without phonons nothing is absorbed between the two.", "The transition across r²SCAN+rVV10's least direct gap, at the zone-boundary point k = (0, 0.5, −0.5), is allowed: its Kane energy 2|p|²/m is 1.06 eV, as a mean over polarisations.", "Some polarisation reaches 1 per μm at 3.91 eV, but from 4.34 to 4.56 eV none does, and only at 4.77 eV do they all. The first polarisation lies at 39° from c and the last at 49° from b, 59° apart. In between, the strongest absorption falls back to 0.00 per μm, at 4.43 eV.", "Up to 11 eV, the mean ε₂, smoothed by 0.1 eV, has 6 peaks, of which the lowest in energy and the most prominent are 1.9 at 4.1 eV, 4.4 at 4.9 eV, 2.3 at 6.1 eV and 3.4 at 6.9 eV.", "A weaker band lies below the main absorption, and the onset at 1 per μm may be either's.", "The remaining notes are on the crystal's structure and ground state.", "Its volume ends 6% smaller than in the measured structure from which it began. The calculation leaves out thermal and zero-point expansion."]}, "run_times": {"this_property": ["HSE06 single point with band energies (44 atoms, 12 k-points, bands at 6 k-points): 21 s on 16 vCPUs (AMD EPYC).", "r²SCAN+rVV10 single point with independent-particle optics (44 atoms, 60 k-points, 178 bands, k·p interpolation between the k-points): 33 s on 16 vCPUs (AMD EPYC).", "r²SCAN+rVV10 single point with independent-particle optics (44 atoms, 60 k-points, 1 k-point for the optics, 61 empty bands): 24 s on 16 vCPUs (AMD EPYC).", "Together these used 21 vCPU-minutes."]}}